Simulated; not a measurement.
{"formula": "CaLa2Rh4As3", "space_group": "P-4m2", "property": "electric field gradients and quadrupole couplings", "method": {"name": "r²SCAN", "program": "dft", "known_error": "In our tests on 74 crystals, 83 quadrupole couplings of various elements lay typically 10% from the measured ones, and within 25% four times in five, though small ones can be far off."}, "notes": ["The gradients are for atoms at rest. Vzz is the tensor's principal value of largest size. A coupling is the size of eQVzz/h, for the isotope's tabulated quadrupole moment Q (Stone, IAEA, INDC(NDS)-0833, 2021). A site's number counts its element's sites in the structure's order."], "caution": "Some of these results are doubtful; see the notes after them.", "values": {"sites": {"Ca": {"Vzz_1e21_V_per_m2": 3.23, "asymmetry": 0.0, "isotope": "43Ca", "quadrupole_coupling_size_MHz": 3.18, "highest_NQR_line_MHz": 0.682}, "La": {"Vzz_1e21_V_per_m2": -6.2, "asymmetry": 0.73, "isotope": "139La", "quadrupole_coupling_size_MHz": 30.9, "highest_NQR_line_MHz": 6.25}, "Rh1": {"Vzz_1e21_V_per_m2": -4.91, "asymmetry": 0.0}, "Rh2": {"Vzz_1e21_V_per_m2": -2.4, "asymmetry": 0.0}, "Rh3": {"Vzz_1e21_V_per_m2": 19.5, "asymmetry": 0.14}, "As1": {"Vzz_1e21_V_per_m2": 13.3, "asymmetry": 0.0, "Vzz_axis": "along c", "isotope": "75As", "quadrupole_coupling_size_MHz": 100, "highest_NQR_line_MHz": 50.0}, "As2": {"Vzz_1e21_V_per_m2": -6.61, "asymmetry": 0.31, "Vzz_axis": "along c (towards a neighbouring Rh)", "isotope": "75As", "quadrupole_coupling_size_MHz": 49.7, "highest_NQR_line_MHz": 25.3}}}, "structure": {"cell": {"a": 4.119, "c": 11.555}, "sites": [["Ca", "1a", 0, 0, 0], ["La", "2g", 0, 0.5, 0.2643], ["Rh", "1c", 0.5, 0.5, 0.5], ["Rh", "1d", 0, 0, 0.5], ["Rh", "2g", 0, 0.5, 0.8297], ["As", "1b", 0.5, 0.5, 0], ["As", "2g", 0, 0.5, 0.6221]], "relaxed_in": "r²SCAN", "starting_structure": "a calculated one from the Alexandria database"}, "ground_state": {"method": "r²SCAN", "program": "dft", "energy_above_hull_meV_per_atom": 71, "magnetic_order": "none"}, "notes_on_the_results": {"notes": ["By Löwdin's projections, As1's p orbital along the axis of Vzz holds 1.22 electrons, and the two across it 1.37 each on average; As2's p orbital along the axis of Vzz holds 1.22 electrons, and the two across it 1.16 each on average. These counts move charge from anions to cations, so they compare only between sites with like neighbours, and to about 0.03 electron. In our tests an imbalance of under 0.2 electron followed the gradient poorly.", "At Ca, La, Rh1, Rh2 and Rh3, a coarser mesh of k-points may change the gradient by up to a quarter, or by 0.04 × 10²¹ V/m² where it is small."]}, "run_times": {"this_property": ["r²SCAN single point with electric field gradients (10 atoms, 1,960 k-points): 31 s on 16 vCPUs (AMD EPYC).", "r²SCAN single point with electric field gradients (10 atoms, 968 k-points): 63 s on 4 vCPUs (AMD EPYC).", "r²SCAN single point (10 atoms, 432 k-points): 48 s on 4 vCPUs (AMD EPYC).", "Together these used 16 vCPU-minutes."]}}